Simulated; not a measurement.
{"formula": "CrMnRuSn", "space_group": "F-43m", "property": "Mössbauer parameters", "of": {"nucleus": "119Sn"}, "method": {"name": "r²SCAN", "program": "dft", "known_error": "In our tests its isomer shifts missed 27 measured ones by 0.12 mm/s on average, and its splittings were typically a quarter off, and too large for tin(II)."}, "notes": ["The parameters are for atoms at rest. Velocities are for the γ ray of 23.87 keV.", "The hyperfine field rests on the calculated magnetic order, leaves out its orbital and dipolar parts, and isn't given as a value. At Sb in Pd₂MnSb it was 15% too large (Phys. Rev. C 13, OSTI 7362589).", "The isomer shift is against CaSnO₃ or SnO₂, from the density at the nucleus by a straight line that is fitted to the measured shifts of 27 sites. How well it ranks similar crystals hasn't been tested.", "The values leave out spin–orbit coupling.", "The remaining notes are on the crystal's structure and ground state.", "r²SCAN can give a metal moments that are too large, or that the real one lacks, and can choose the wrong order."], "values": {"sites": {"Sn": {"isomer_shift_mm_per_s": 1.36, "quadrupole_splitting_mm_per_s": 0, "contact_hyperfine_field_T": null}}}, "structure": {"cell": {"a": 6.272}, "sites": [["Cr", "4a", 0, 0, 0], ["Mn", "4c", 0.25, 0.25, 0.25], ["Ru", "4b", 0.5, 0.5, 0.5], ["Sn", "4d", 0.75, 0.75, 0.75]], "relaxed_in": "r²SCAN", "starting_structure": "a calculated one from the Alexandria database"}, "ground_state": {"method": "r²SCAN", "program": "dft", "energy_above_hull_meV_per_atom": 0, "magnetic_order": "ferrimagnetic"}, "notes_on_the_results": {"notes": ["At Sn the calculation gives a contact hyperfine field of +65.9 T, counted as positive along the crystal's net spin moment.", "By Löwdin's projections, Sn's valence shell holds 1.33 s and 3.17 p electrons. These counts move charge from anions to cations, so they compare only between sites with like neighbours, and to about 0.03 electron. In a few test crystals an s electron was worth about +3.6 mm/s of shift, and a p electron −0.4."]}, "run_times": {"this_property": ["r²SCAN single point with electric field gradients (4 atoms, 25×25×25 k-mesh, spin-polarised): 42 s on 16 vCPUs (AMD EPYC).", "r²SCAN single point with electric field gradients (4 atoms, 19×19×19 k-mesh, spin-polarised): 89 s on 4 vCPUs (AMD EPYC).", "r²SCAN single point (4 atoms, 15×15×15 k-mesh, spin-polarised): 45 s on 4 vCPUs (AMD EPYC).", "Together these used 20 vCPU-minutes."]}}